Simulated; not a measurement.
{"formula": "Y3SbTe2", "space_group": "Immm", "property": "relaxed structure and formation energy", "method": {"name": "r²SCAN+rVV10", "program": "dft", "known_error": "On compounds with a large volume per atom in our tests, it missed measured formation enthalpies by 0.06 eV per atom and volumes by 1.7% on average. Its competing phases and elements may have used one too. Put on one zero, their energies agreed within 0.13 meV per atom in nine of ten, but about one magnetic run in fifty ended in another state."}, "notes": ["A learned potential took the relaxation's first steps, and DFT finished it. No distortion of lower symmetry was looked for, except any that an order of spins or orbitals brings, so the crystal may be unstable against one.", "The values with spin–orbit coupling rest on a further run, with no atom moved. All the others leave it out.", "The hull is built from a list of measured and predicted phases of these elements, in the same method. Most of those were relaxed by a learned potential and then loosely by DFT, which in a few left the potential's cell as it was.", "In our tests the cohesive energies of 22 transition metals missed by 0.4 eV per atom on average, and a compound carries its elements' errors in proportion.", "The states at the Fermi level are averaged over about 0.1 eV.", "A label such as Y1 counts that element's sites, in the structure's order.", "The formation energy is relative to hcp Y (ferromagnetic in r²SCAN+rVV10, unlike the real metal; the moments lower that metal by about 40 meV per Y atom), rhombohedral Sb and trigonal Te.", "Our list of phases has no other structure of this formula, so none was compared."], "values": {"formation_energy_eV_per_atom": -1.539, "energy_above_hull_meV_per_atom": 5, "cohesive_energy_eV_per_atom": 5.01, "band_gap_eV": 0.0, "states_at_fermi_level_per_eV_per_atom": 0.47, "unenhanced_sommerfeld_coefficient_mJ_per_K2_per_mol_of_atoms": 1.11, "density_g_per_cm3": 6.11, "volume_Å3_per_atom": 29.18, "magnetic_order": "none", "formation_energy_with_spin_orbit_eV_per_atom": -1.533, "band_gap_with_spin_orbit_eV": 0.0, "states_at_fermi_level_with_spin_orbit_per_eV_per_atom": 0.47, "dimensions_of_bonding": 3, "is_polar": false, "nearest_neighbours_Å": {"Y–Sb": 3.01, "Y–Te": 3.08}, "neighbours": {"Y1": "2 Sb at 3.07 Å and 4 Te at 3.10 Å", "Y2": "2 Sb at 3.01 Å and 4 Te (2 at 3.08 and 2 at 3.13 Å)", "Sb": "6 Y (4 at 3.01 and 2 at 3.07 Å) [octahedron]", "Te": "6 Y (2 at 3.08, 2 at 3.10 and 2 at 3.13 Å) [TeY₆ octahedron]"}, "lowest_mixture_of_other_formulas": [{"formula": "Y2SbTe", "space_group": "R-3m", "share_of_atoms": 0.667, "formation_energy_eV_per_atom": -1.527, "structure_is_by_analogy": true}, {"formula": "YTe", "space_group": "P6_3/mmc", "share_of_atoms": 0.333, "formation_energy_eV_per_atom": -1.578, "structure_is_by_analogy": true}], "energy_above_that_mixture_meV_per_atom": 5}, "structure": {"cell": {"a": 4.353, "b": 6.149, "c": 13.082}, "sites": [["Y", "2a", 0, 0, 0], ["Y", "4i", 0, 0, 0.3407], ["Sb", "2d", 0.5, 0, 0.5], ["Te", "4j", 0.5, 0, 0.1691]], "relaxed_in": "r²SCAN+rVV10", "before_relaxation": {"source": "a calculated one from the Alexandria database", "space_group": "Immm", "cell": {"a": 4.364, "b": 6.174, "c": 13.194}, "sites": [["Y", "2a", 0, 0, 0], ["Y", "4i", 0, 0, 0.3404], ["Sb", "2d", 0.5, 0, 0.5], ["Te", "4j", 0.5, 0, 0.169]]}}, "notes_on_the_results": {"notes": ["Through its 4 Te, Y1 shares edges with 4 Y, and corners with 12 Y (Y–Te–Y 88 to 180°). Through its 4 Te, Y2 shares edges with 5 Y, and corners with 10 Y (Y–Te–Y 88 to 180°). That count leaves out Sb.", "The YTe in the mixture lies 35 meV per atom below a measured form, which is in space group Fm-3m (COD 9008769).", "The relaxed crystal is itself among the listed phases, one from Alexandria.", "No lower state came from starting with parallel spins."]}, "run_times": {"relaxation_and_ground_state": ["The learned potential PET-MAD, first guess at the structure, which DFT may not use (6 atoms): 12 s on 4 vCPUs (AMD EPYC).", "r²SCAN+rVV10 single point, 5 runs (6 atoms): from 7 s (200 k-points, light settings) to 15 s (480 k-points) on 4 vCPUs (AMD EPYC), summing to 60 s.", "r²SCAN+rVV10 relaxation (6 atoms, 240 k-points, 5 steps): 10 s on 16 vCPUs (AMD EPYC).", "r²SCAN+rVV10 single point with band energies (6 atoms, 243 k-points, bands at 220 k-points): 11 s on 16 vCPUs (AMD EPYC).", "r²SCAN+rVV10 single point with density of states (6 atoms, 135 k-points, 1,080-point k-mesh for the density of states): 8 s on 16 vCPUs (AMD EPYC).", "r²SCAN+rVV10+SOC single point with density of states (6 atoms, 135 k-points, 1,080-point k-mesh for the density of states): 21 s on 16 vCPUs (AMD EPYC).", "Together these used 18 vCPU-minutes."]}}